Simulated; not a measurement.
{"formula": "LaAu8Ga4", "space_group": "I4/mmm", "property": "relaxed structure and formation energy", "method": {"name": "r²SCAN", "program": "dft", "known_error": "On alloys and other crystals with few anions or none in our tests, it missed measured formation enthalpies by 0.05 eV per atom and volumes by 1.5% on average. Its competing phases and elements may have used any of our builds. Put on one zero, their energies agreed within 0.13 meV per atom in nine of ten, but about one magnetic run in fifty ended in another state."}, "notes": ["A learned potential took the relaxation's first steps, and DFT finished it. No distortion of lower symmetry was looked for, except any that an order of spins or orbitals brings, so the crystal may be unstable against one.", "The values with spin–orbit coupling rest on a further run, with no atom moved. All the others leave it out.", "The hull is built from a list of measured and predicted phases of these elements, in the same method. Most of those were relaxed by a learned potential and then loosely by DFT, which in a few left the potential's cell as it was.", "In our tests the cohesive energies of 22 transition metals missed by 0.4 eV per atom on average, and a compound carries its elements' errors in proportion.", "The states at the Fermi level are averaged over about 0.1 eV.", "A label such as Au1 counts that element's sites, in the structure's order.", "The formation energy is relative to double hcp La, fcc Au and α-Ga.", "Our list of phases has no other structure of this formula, so none was compared."], "values": {"formation_energy_eV_per_atom": -0.331, "energy_above_hull_meV_per_atom": 60, "cohesive_energy_eV_per_atom": 3.61, "band_gap_eV": 0.0, "states_at_fermi_level_per_eV_per_atom": 0.34, "unenhanced_sommerfeld_coefficient_mJ_per_K2_per_mol_of_atoms": 0.79, "density_g_per_cm3": 13.99, "volume_Å3_per_atom": 18.2, "magnetic_order": "none", "formation_energy_with_spin_orbit_eV_per_atom": -0.335, "band_gap_with_spin_orbit_eV": 0.0, "states_at_fermi_level_with_spin_orbit_per_eV_per_atom": 0.34, "dimensions_of_bonding": 3, "is_polar": false, "nearest_neighbours_Å": {"Ga–Ga": 2.71, "Au–Ga": 2.72, "La–Au": 3.17}, "neighbours": {"La": "12 Au (4 at 3.17 and 8 at 3.38 Å) and 8 Ga at 3.57 Å", "Au1": "4 Ga at 2.83 Å, 9 Au (5 at 2.94 to 3.04 and 4 at 3.45 Å) and 1 La at 3.17 Å", "Au2": "4 Ga at 2.72 Å, 6 Au (2 at 2.87, 2 at 2.94 and 2 at 3.04 Å) and 2 La at 3.38 Å [distorted icosahedron]", "Ga": "2 Ga at 2.71 Å, 8 Au (4 at 2.72 and 4 at 2.83 Å) and 2 La at 3.57 Å [icosahedron]"}, "lowest_mixture_of_other_formulas": [{"formula": "AuGa", "space_group": "Pnma", "share_of_atoms": 0.505, "formation_energy_eV_per_atom": -0.219, "structure_is_from": "the Materials Project"}, {"formula": "La14Au51", "space_group": "P-6", "share_of_atoms": 0.357, "formation_energy_eV_per_atom": -0.712, "structure_is_from": "the Materials Project"}, {"formula": "Au3Ga2", "space_group": "Pnma", "share_of_atoms": 0.137, "formation_energy_eV_per_atom": -0.187, "structure_is_from": "Alexandria"}], "energy_above_that_mixture_meV_per_atom": 60}, "structure": {"cell": {"a": 9.346, "c": 5.419}, "sites": [["La", "2a", 0, 0, 0], ["Au", "8i", 0.3389, 0, 0], ["Au", "8j", 0.2831, 0.5, 0], ["Ga", "8f", 0.25, 0.25, 0.25]], "relaxed_in": "r²SCAN", "before_relaxation": {"source": "a calculated one from the Alexandria database", "space_group": "I4/mmm", "cell": {"a": 9.454, "c": 5.47}, "sites": [["La", "2a", 0, 0, 0], ["Au", "8i", 0.3392, 0, 0], ["Au", "8j", 0.2838, 0.5, 0], ["Ga", "8f", 0.25, 0.25, 0.25]]}}, "notes_on_the_results": {"notes": ["No lower state came from starting with parallel spins."]}, "run_times": {"relaxation_and_ground_state": ["The learned potential PET-MAD, first guess at the structure, which DFT may not use (13 atoms): 22 s on 4 vCPUs (Intel Xeon).", "r²SCAN single point, 5 runs (13 atoms): from 11 s (45 k-points, spin-polarised) to 20 s (360 k-points) on 4 vCPUs (Intel Xeon), summing to 78 s.", "r²SCAN relaxation (13 atoms, 160 k-points, 6 steps): 9 s on 16 vCPUs (AMD EPYC).", "r²SCAN single point with band energies (13 atoms, 180 k-points, bands at 94 k-points): 8 s on 16 vCPUs (AMD EPYC).", "r²SCAN single point with density of states (13 atoms, 81 k-points, 648-point k-mesh for the density of states): 23 s on 4 vCPUs (Intel Xeon).", "r²SCAN+SOC single point with density of states (13 atoms, 81 k-points, 648-point k-mesh for the density of states): 30 s on 16 vCPUs (AMD EPYC).", "Together these used 21 vCPU-minutes."]}}